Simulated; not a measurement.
{"formula": "LaNi2Sn2", "space_group": "I4/mmm", "property": "surface energy and work function", "of": {"face": "(1 0 3)", "termination": "Ni, with Sn at 0.46 Å beneath it as cut"}, "method": {"name": "r²SCAN on a slab", "program": "dft", "known_error": "In our r²SCAN tests, work functions were 0.2 eV too low on average and up to 0.7 (37 faces of 16 crystals), and five elements' mean surface energies within 21% of measurement; compounds' are untested."}, "notes": ["The slab has no spin, so any moment that Ni would take up at the face is left out.", "The surface stress is rough: in our test on one face of a metal, it went from 0.8 to 1.9 N/m with the mesh and the thickness.", "The cut breaks 15.8 La–Ni (3.43 Å), 10.5 La–Sn (3.48 Å), 5.3 Ni–Sn (2.51 Å) and 2.6 Sn–Sn (2.92 Å) bonds per nm², for the two new faces together.", "The slab is bare and stoichiometric. A learned potential (PET-OMat) chose its cut and starting positions, from which r²SCAN relaxed it, with its middle held. A reconstruction may have been missed, and no other thickness was tried.", "The values leave out spin–orbit coupling.", "The remaining notes are on the crystal's structure and ground state.", "A real form can lie above another if it is made at high pressure or temperature. DFT can also misrank two forms, as r²SCAN puts rutile above anatase, and hcp Co above bcc."], "caution": "Some of these results are doubtful; see the notes after them.", "values": {"surface_energy_J_per_m2": 0.78, "work_function_eV": 3.99, "tensile_surface_stress_averaged_over_directions_N_per_m": -0.4, "outer_atoms_move_out_from_slab_middle_A": {"Ni": -0.74}}, "structure": {"cell": {"a": 4.467, "c": 10.431}, "sites": [["La", "2a", 0, 0, 0], ["Ni", "4d", 0, 0.5, 0.25], ["Sn", "4e", 0, 0, 0.3603]], "relaxed_in": "r²SCAN", "starting_structure": "a calculated one from the Materials Project", "slab": {"atoms": 30, "thickness_A": 16.5, "surface_cell": {"a": 4.47, "b": 8.78, "gamma": 104.7}}}, "ground_state": {"method": "r²SCAN", "program": "dft", "energy_above_hull_meV_per_atom": 49, "magnetic_order": "none"}, "notes_on_the_results": {"notes": ["Relaxed in a learned potential, the crystal itself gains a little by distorting, which may have lowered this surface energy by up to 0.05 J/m².", "The remaining notes are on the crystal's structure and ground state.", "The crystal lies 49 meV per atom above another structure of this formula, one from OQMD in space group P2_1/m."]}, "run_times": {"this_property": ["The learned potential PET-OMat, first guess at the structure, which DFT may not use (5 atoms): 9 s on 4 vCPUs (AMD EPYC).", "The learned potential PET-OMat, screening and relaxations of candidate slabs, 3 runs (at most 112 atoms): from 45 s (1 face) to 4.0 min (12 faces) on 16 vCPUs (AMD EPYC), summing to 5.9 min.", "r²SCAN relaxation in a fixed cell, 5 runs (cell with vacuum): from 17 s (15 atoms, 81 k-points, 4 steps) to 1.7 min (30 atoms, 45 k-points, 9 steps) on 16 vCPUs (AMD EPYC), summing to 5.5 min.", "r²SCAN single point, 6 runs: from 23 s (10 atoms, 1,183 k-points) to 80 s (30 atoms, 91 k-points, cell with vacuum) on 16 vCPUs (AMD EPYC), summing to 5.2 min.", "r²SCAN single point, 4 runs: from 23 s (5 atoms, 13×13×13 k-mesh) to 93 s (5 atoms, 2,184 k-points) on 4 vCPUs (AMD EPYC), summing to 4.2 min.", "Together these used 4.7 vCPU-hours.", "These runs were for 5 cuts of its faces together."]}}